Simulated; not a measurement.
{"material": "amorphous Ti₀.₇Ta₀.₃O₂.₁₅ on 4H-SiC", "family": "amorphous insulators on GaN and silicon carbide", "design": {"channel": "4H-SiC", "host": "Ti", "guest": "Ta", "share": 0.3, "nitrogen": 0}, "what": "one periodic stack of amorphous Ti₀.₇Ta₀.₃O₂.₁₅ and 4H-SiC(0001), with two interfaces", "formula": "Ta10Ti23C120H24O83Si120", "method": "Quenched from the melt with the learned potential PET-MAD, and partly relaxed in r²SCAN with the channel's inner planes held. The barriers use this stack's line-up, HSE06 edges for the channel, and dielectric-dependent PBE0 edges for the vibrating glass. The channel is two mirrored halves, whose backs are capped with hydrogen and face each other across a gap.", "check_against_measurements": {"summary": "Barriers for holes were compared with 18 photoemission values from three groups, mostly of simple oxides on GaN. A change of insulator within one group's values was 0.63 eV off, against 1.03 eV for predicting no change, but among the metal oxides alone it was hardly better than predicting no change. Barriers for electrons failed the same check (1.6 eV off, no better than no change), and oxynitrides, the interface's own dipole and the other properties are unchecked.", "properties": {"barrier for holes": {"bar": "missed, with an error in a change of 0.63 eV, where 0.5 was allowed and predicting no change gives 1.03", "least_change_taken_as_resolved": "0.65 eV"}}, "failed": {"barrier for electrons": "an error in a change of 1.63 eV, against a bar of 0.50 and 1.60 for predicting no change"}}, "known_limit": "Against 12 measured cases on GaN and SiC, ten of this method's conduction edges were within about 0.8 eV, as often high as low. MgO's was about 3 eV too low, and that of an oxide of Al and Ti 1.5 eV too high. So a change in the barrier for electrons between insulators was no better than predicting none.", "caveats": ["By our own rule, a cell is partly crystallised if its cations' strongest Bragg peak is over half a perfect crystal's. Glassy ones have 0.15 to 0.4 of it, and some lie between.", "The hybrid's gaps of these glasses can miss those of real films by about 2 eV either way. Silica's is 9.9 eV against a measured 8.9 (Afanas'ev and Stesmans, 2000), and MgO's barriers on GaN are 2.3 eV for holes and 0.1 for electrons, against a measured 1.2 and 2.8 (Supardan and colleagues, 2019)."], "quench_ps": 13.8, "partly_crystallised": false, "strongest_bragg_peak_of_the_cations": 0.309, "barriers_ev": {"electrons": 0.014, "holes": 1.726}, "r2scan_gap_at_one_k_point_ev": 1.836, "largest_force_left_ev_angstrom": 0.092, "structure_from_learned_potential": {"lattice_angstrom": [[9.228, 5.328, 0.0], [-9.228, 5.328, 0.0], [0.0, 0.0, 45.772]], "sites_fractional": [["Si", 0.9943, 0.4941, 0.5992], ["Si", 0.1643, 0.8348, 0.5996], ["Si", 0.0004, 0.0001, 0.5975], ["Si", 0.1637, 0.3309, 0.5974], ["Si", 0.3307, 0.6624, 0.5993], ["Si", 0.3304, 0.1659, 0.5978], ["Si", 0.4964, 0.4978, 0.5995], ["Si", 0.6668, 0.8344, 0.5987], ["Si", 0.4943, 0.997, 0.599], ["Si", 0.661, 0.3322, 0.5986], ["Si", 0.8337, 0.6675, 0.5987], ["Si", 0.8322, 0.1644, 0.5991], ["C", 0.1631, 0.6653, 0.5866], ["C", 0.3301, 0.9991, 0.5846], ["C", 0.1654, 0.166, 0.5839], ["C", 0.3316, 0.4978, 0.5847], ["C", 0.4974, 0.8314, 0.5855], ["C", 0.4966, 0.3328, 0.5845], ["C", 0.6642, 0.6648, 0.5859], ["C", 0.8333, 0.0002, 0.5845], ["C", 0.6645, 0.1651, 0.5861], ["C", 0.8303, 0.4983, 0.5854], ["C", 0.9992, 0.8332, 0.5845], ["C", 0.9972, 0.331, 0.5845], ["Si", 0.1659, 0.6665, 0.5445], ["Si", 0.3325, 0.9997, 0.5437], ["Si", 0.1665, 0.1665, 0.5433], ["Si", 0.3333, 0.4997, 0.5437], ["Si", 0.4994, 0.8329, 0.5441], ["Si", 0.4993, 0.3334, 0.5436], ["Si", 0.666, 0.6661, 0.5442], ["Si", 0.8334, 0.0003, 0.5436], ["Si", 0.6663, 0.1663, 0.5442], ["Si", 0.8328, 0.4997, 0.544], ["Si", 0.0001, 0.8334, 0.5436], ["Si", 0.9993, 0.3328, 0.5436], ["C", 0.1667, 0.5, 0.5301], ["C", 0.3333, 0.8333, 0.5301], ["C", 0.1667, 1.0, 0.5301], ["C", 0.3333, 0.3333, 0.5301], ["C", 0.5, 0.6667, 0.5301], ["C", 0.5, 0.1667, 0.5301], ["C", 0.6667, 0.5, 0.5301], ["C", 0.8333, 0.8333, 0.5301], ["C", 0.6667, 1.0, 0.5301], ["C", 0.8333, 0.3333, 0.5301], ["C", 0.0, 0.6667, 0.5301], ["C", 0.0, 0.1667, 0.5301], ["Si", 0.1667, 0.5, 0.4887], ["Si", 0.3333, 0.8333, 0.4887], ["Si", 0.1667, 1.0, 0.4887], ["Si", 0.3333, 0.3333, 0.4887], ["Si", 0.5, 0.6667, 0.4887], ["Si", 0.5, 0.1667, 0.4887], ["Si", 0.6667, 0.5, 0.4887], ["Si", 0.8333, 0.8333, 0.4887], ["Si", 0.6667, 1.0, 0.4887], ["Si", 0.8333, 0.3333, 0.4887], ["Si", 0.0, 0.6667, 0.4887], ["Si", 0.0, 0.1667, 0.4887], ["C", 0.1667, 0.6667, 0.4749], ["C", 0.3333, 0.0, 0.4749], ["C", 0.1667, 0.1667, 0.4749], ["C", 0.3333, 0.5, 0.4749], ["C", 0.5, 0.8333, 0.4749], ["C", 0.5, 0.3333, 0.4749], ["C", 0.6667, 0.6667, 0.4749], ["C", 0.8333, 0.0, 0.4749], ["C", 0.6667, 0.1667, 0.4749], ["C", 0.8333, 0.5, 0.4749], ["C", 0.0, 0.8333, 0.4749], ["C", 0.0, 0.3333, 0.4749], ["Si", 0.1667, 0.6667, 0.4337], ["Si", 0.3333, 0.0, 0.4337], ["Si", 0.1667, 0.1667, 0.4337], ["Si", 0.3333, 0.5, 0.4337], ["Si", 0.5, 0.8333, 0.4337], ["Si", 0.5, 0.3333, 0.4337], ["Si", 0.6667, 0.6667, 0.4337], ["Si", 0.8333, 0.0, 0.4337], ["Si", 0.6667, 0.1667, 0.4337], ["Si", 0.8333, 0.5, 0.4337], ["Si", 0.0, 0.8333, 0.4337], ["Si", 0.0, 0.3333, 0.4337], ["C", 1.0, 0.5, 0.4201], ["C", 0.1667, 0.8333, 0.4201], ["C", 0.0, 0.0, 0.4201], ["C", 0.1667, 0.3333, 0.4201], ["C", 0.3333, 0.6667, 0.4201], ["C", 0.3333, 0.1667, 0.4201], ["C", 0.5, 0.5, 0.4201], ["C", 0.6667, 0.8333, 0.4201], ["C", 0.5, 1.0, 0.4201], ["C", 0.6667, 0.3333, 0.4201], ["C", 0.8333, 0.6667, 0.4201], ["C", 0.8333, 0.1667, 0.4201], ["Si", 1.0, 0.5, 0.3787], ["Si", 0.1667, 0.8333, 0.3787], ["Si", 0.0, 0.0, 0.3787], ["Si", 0.1667, 0.3333, 0.3787], ["Si", 0.3333, 0.6667, 0.3787], ["Si", 0.3333, 0.1667, 0.3787], ["Si", 0.5, 0.5, 0.3787], ["Si", 0.6667, 0.8333, 0.3787], ["Si", 0.5, 1.0, 0.3787], ["Si", 0.6667, 0.3333, 0.3787], ["Si", 0.8333, 0.6667, 0.3787], ["Si", 0.8333, 0.1667, 0.3787], ["C", 0.1667, 0.6667, 0.3649], ["C", 0.3333, 0.0, 0.3649], ["C", 0.1667, 0.1667, 0.3649], ["C", 0.3333, 0.5, 0.3649], ["C", 0.5, 0.8333, 0.3649], ["C", 0.5, 0.3333, 0.3649], ["C", 0.6667, 0.6667, 0.3649], ["C", 0.8333, 0.0, 0.3649], ["C", 0.6667, 0.1667, 0.3649], ["C", 0.8333, 0.5, 0.3649], ["C", 0.0, 0.8333, 0.3649], ["C", 0.0, 0.3333, 0.3649], ["H", 0.1667, 0.6667, 0.3415], ["H", 0.3333, 0.0, 0.3415], ["H", 0.1667, 0.1667, 0.3415], ["H", 0.3333, 0.5, 0.3415], ["H", 0.5, 0.8333, 0.3415], ["H", 0.5, 0.3333, 0.3415], ["H", 0.6667, 0.6667, 0.3415], ["H", 0.8333, 0.0, 0.3415], ["H", 0.6667, 0.1667, 0.3415], ["H", 0.8333, 0.5, 0.3415], ["H", 0.0, 0.8333, 0.3415], ["H", 0.0, 0.3333, 0.3415], ["Si", 0.0021, 0.509, 0.0003], ["Si", 0.169, 0.8399, 0.0007], ["Si", 0.9994, 0.0023, 0.9995], ["Si", 0.1656, 0.3369, 0.9999], ["Si", 0.3301, 0.669, 0.9995], ["Si", 0.3325, 0.1688, 0.9995], ["Si", 0.4951, 0.505, 0.9989], ["Si", 0.6654, 0.8373, 1.0], ["Si", 0.5007, 0.0096, 0.9986], ["Si", 0.6667, 0.3394, 0.0013], ["Si", 0.8343, 0.6724, 0.0005], ["Si", 0.8306, 0.1709, 0.9997], ["C", 0.1683, 0.6729, 0.0144], ["C", 0.3348, 0.0049, 0.014], ["C", 0.1654, 0.1693, 0.013], ["C", 0.3308, 0.5038, 0.014], ["C", 0.4988, 0.8384, 0.0118], ["C", 0.498, 0.3384, 0.0129], ["C", 0.6648, 0.6697, 0.0132], ["C", 0.8327, 0.0038, 0.0132], ["C", 0.6658, 0.171, 0.0143], ["C", 0.8338, 0.5057, 0.0138], ["C", 0.0011, 0.8377, 0.014], ["C", 0.9987, 0.3375, 0.0128], ["Si", 0.1672, 0.6677, 0.0552], ["Si", 0.3339, 0.0009, 0.055], ["Si", 0.1664, 0.1669, 0.0546], ["Si", 0.3329, 0.5007, 0.055], ["Si", 0.4996, 0.8343, 0.0543], ["Si", 0.4993, 0.3342, 0.0546], ["Si", 0.666, 0.6669, 0.0548], ["Si", 0.8333, 0.0006, 0.0548], ["Si", 0.6663, 0.167, 0.0551], ["Si", 0.8336, 0.5011, 0.0551], ["Si", 0.0003, 0.8341, 0.0551], ["Si", 0.9998, 0.334, 0.0546], ["C", 0.1667, 0.5, 0.0686], ["C", 0.3333, 0.8333, 0.0686], ["C", 0.1667, 1.0, 0.0686], ["C", 0.3333, 0.3333, 0.0686], ["C", 0.5, 0.6667, 0.0686], ["C", 0.5, 0.1667, 0.0686], ["C", 0.6667, 0.5, 0.0686], ["C", 0.8333, 0.8333, 0.0686], ["C", 0.6667, 1.0, 0.0686], ["C", 0.8333, 0.3333, 0.0686], ["C", 0.0, 0.6667, 0.0686], ["C", 0.0, 0.1667, 0.0686], ["Si", 0.1667, 0.5, 0.11], ["Si", 0.3333, 0.8333, 0.11], ["Si", 0.1667, 1.0, 0.11], ["Si", 0.3333, 0.3333, 0.11], ["Si", 0.5, 0.6667, 0.11], ["Si", 0.5, 0.1667, 0.11], ["Si", 0.6667, 0.5, 0.11], ["Si", 0.8333, 0.8333, 0.11], ["Si", 0.6667, 1.0, 0.11], ["Si", 0.8333, 0.3333, 0.11], ["Si", 0.0, 0.6667, 0.11], ["Si", 0.0, 0.1667, 0.11], ["C", 0.1667, 0.6667, 0.1238], ["C", 0.3333, 0.0, 0.1238], ["C", 0.1667, 0.1667, 0.1238], ["C", 0.3333, 0.5, 0.1238], ["C", 0.5, 0.8333, 0.1238], ["C", 0.5, 0.3333, 0.1238], ["C", 0.6667, 0.6667, 0.1238], ["C", 0.8333, 0.0, 0.1238], ["C", 0.6667, 0.1667, 0.1238], ["C", 0.8333, 0.5, 0.1238], ["C", 0.0, 0.8333, 0.1238], ["C", 0.0, 0.3333, 0.1238], ["Si", 0.1667, 0.6667, 0.165], ["Si", 0.3333, 0.0, 0.165], ["Si", 0.1667, 0.1667, 0.165], ["Si", 0.3333, 0.5, 0.165], ["Si", 0.5, 0.8333, 0.165], ["Si", 0.5, 0.3333, 0.165], ["Si", 0.6667, 0.6667, 0.165], ["Si", 0.8333, 0.0, 0.165], ["Si", 0.6667, 0.1667, 0.165], ["Si", 0.8333, 0.5, 0.165], ["Si", 0.0, 0.8333, 0.165], ["Si", 0.0, 0.3333, 0.165], ["C", 1.0, 0.5, 0.1787], ["C", 0.1667, 0.8333, 0.1787], ["C", 0.0, 0.0, 0.1787], ["C", 0.1667, 0.3333, 0.1787], ["C", 0.3333, 0.6667, 0.1787], ["C", 0.3333, 0.1667, 0.1787], ["C", 0.5, 0.5, 0.1787], ["C", 0.6667, 0.8333, 0.1787], ["C", 0.5, 1.0, 0.1787], ["C", 0.6667, 0.3333, 0.1787], ["C", 0.8333, 0.6667, 0.1787], ["C", 0.8333, 0.1667, 0.1787], ["Si", 1.0, 0.5, 0.22], ["Si", 0.1667, 0.8333, 0.22], ["Si", 0.0, 0.0, 0.22], ["Si", 0.1667, 0.3333, 0.22], ["Si", 0.3333, 0.6667, 0.22], ["Si", 0.3333, 0.1667, 0.22], ["Si", 0.5, 0.5, 0.22], ["Si", 0.6667, 0.8333, 0.22], ["Si", 0.5, 1.0, 0.22], ["Si", 0.6667, 0.3333, 0.22], ["Si", 0.8333, 0.6667, 0.22], ["Si", 0.8333, 0.1667, 0.22], ["C", 0.1667, 0.6667, 0.2338], ["C", 0.3333, 0.0, 0.2338], ["C", 0.1667, 0.1667, 0.2338], ["C", 0.3333, 0.5, 0.2338], ["C", 0.5, 0.8333, 0.2338], ["C", 0.5, 0.3333, 0.2338], ["C", 0.6667, 0.6667, 0.2338], ["C", 0.8333, 0.0, 0.2338], ["C", 0.6667, 0.1667, 0.2338], ["C", 0.8333, 0.5, 0.2338], ["C", 0.0, 0.8333, 0.2338], ["C", 0.0, 0.3333, 0.2338], ["H", 0.1667, 0.6667, 0.2572], ["H", 0.3333, 0.0, 0.2572], ["H", 0.1667, 0.1667, 0.2572], ["H", 0.3333, 0.5, 0.2572], ["H", 0.5, 0.8333, 0.2572], ["H", 0.5, 0.3333, 0.2572], ["H", 0.6667, 0.6667, 0.2572], ["H", 0.8333, 0.0, 0.2572], ["H", 0.6667, 0.1667, 0.2572], ["H", 0.8333, 0.5, 0.2572], ["H", 0.0, 0.8333, 0.2572], ["H", 0.0, 0.3333, 0.2572], ["O", 0.3325, 0.3885, 0.9098], ["O", 0.6992, 0.6908, 0.7896], ["O", 0.0016, 0.1321, 0.7896], ["Ti", 0.493, 0.8299, 0.7127], ["Ta", 0.7318, 0.5829, 0.8173], ["Ti", 0.6898, 0.2128, 0.9435], ["O", 0.555, 0.9301, 0.7865], ["O", 0.8111, 0.6563, 0.7366], ["Ti", 0.8945, 0.3402, 0.8239], ["O", 0.9755, 0.4626, 0.6345], ["O", 0.5537, 0.143, 0.847], ["O", 0.7452, 0.6935, 0.9113], ["Ta", 0.6216, 0.114, 0.7689], ["Ta", 0.9938, 0.4521, 0.8917], ["O", 0.265, 0.9163, 0.8326], ["O", 0.3151, 0.6587, 0.9631], ["O", 0.3507, 0.8557, 0.6873], ["Ti", 0.6582, 0.6671, 0.7499], ["O", 0.633, 0.2837, 0.7448], ["O", 0.3289, 0.155, 0.9641], ["O", 0.0124, 0.281, 0.8939], ["O", 0.0344, 0.5571, 0.7443], ["O", 0.6561, 0.958, 0.6861], ["O", 0.675, 0.8377, 0.9632], ["Ti", 0.3369, 0.9653, 0.6623], ["O", 0.1446, 0.4623, 0.6807], ["O", 0.8914, 0.9598, 0.9061], ["Ta", 0.1608, 0.6807, 0.9378], ["Ta", 0.965, 0.3322, 0.6648], ["Ta", 0.3221, 0.3582, 0.7678], ["O", 0.6383, 0.3345, 0.6339], ["O", 0.0142, 0.0074, 0.6335], ["O", 0.1634, 0.0157, 0.6818], ["O", 0.4638, 0.1507, 0.6812], ["O", 0.1725, 0.3418, 0.964], ["O", 0.8138, 0.171, 0.964], ["Ti", 0.8287, 0.7885, 0.8769], ["Ti", 0.1543, 0.1694, 0.6598], ["Ti", 0.3306, 0.5274, 0.6646], ["O", 0.0911, 0.1248, 0.858], ["O", 0.2468, 0.1008, 0.9058], ["O", 0.9847, 0.9846, 0.9637], ["Ti", 0.6545, 0.2041, 0.8793], ["O", 0.8059, 0.1562, 0.75], ["Ta", 0.3376, 0.044, 0.9314], ["O", 0.7547, 0.2552, 0.7976], ["O", 0.9922, 0.7899, 0.8673], ["O", 0.3239, 0.5213, 0.7908], ["O", 0.8384, 0.692, 0.9648], ["O", 0.2815, 0.1978, 0.7417], ["O", 0.0659, 0.4389, 0.804], ["O", 0.6244, 0.7999, 0.7344], ["O", 0.9919, 0.0463, 0.7306], ["O", 0.6296, 0.4066, 0.6926], ["O", 0.9178, 0.6063, 0.8165], ["O", 0.4476, 0.0875, 0.792], ["O", 0.3228, 0.2584, 0.8009], ["Ti", 0.0717, 0.7958, 0.8317], ["O", 0.682, 0.8511, 0.6336], ["O", 0.902, 0.185, 0.839], ["O", 0.2736, 0.4211, 0.8518], ["O", 0.3198, 0.3271, 0.6771], ["O", 0.3944, 0.7393, 0.8352], ["O", 0.5271, 0.158, 0.9134], ["O", 0.1195, 0.8663, 0.7393], ["Ti", 0.1985, 0.5793, 0.7619], ["O", 0.603, 0.3895, 0.8116], ["Ti", 0.3123, 0.4749, 0.9406], ["Ti", 0.988, 0.6824, 0.7276], ["O", 0.9984, 0.6958, 0.6878], ["O", 0.2867, 0.8555, 0.9166], ["O", 0.3252, 0.1696, 0.6341], ["O", 0.9936, 0.1644, 0.6767], ["Ti", 0.1494, 0.0337, 0.7241], ["Ti", 0.385, 0.8701, 0.8093], ["O", 0.4965, 0.4851, 0.75], ["O", 0.3346, 0.6983, 0.7382], ["O", 0.8181, 0.2992, 0.6906], ["O", 0.8393, 0.1627, 0.6353], ["Ti", 0.6315, 0.2291, 0.7092], ["O", 0.0056, 0.6182, 0.9109], ["O", 0.8539, 0.6814, 0.6339], ["O", 0.4711, 0.9892, 0.6341], ["O", 0.1823, 0.8468, 0.9646], ["O", 0.1541, 0.3661, 0.7501], ["O", 0.3994, 0.2572, 0.858], ["O", 0.5077, 0.0356, 0.9627], ["O", 0.5422, 0.0312, 0.7286], ["Ti", 0.9774, 0.0486, 0.8258], ["O", 0.4472, 0.6583, 0.6882], ["O", 0.8031, 0.331, 0.914], ["O", 0.474, 0.5113, 0.9636], ["O", 0.3274, 0.6415, 0.6343], ["O", 0.8236, 0.3703, 0.8614], ["Ta", 0.8223, 0.8334, 0.9418], ["O", 0.1869, 0.5365, 0.9163], ["Ti", 0.8903, 0.0991, 0.8795], ["Ti", 0.7916, 0.9728, 0.6637], ["Ta", 0.2465, 0.5439, 0.8291], ["O", 0.6729, 0.341, 0.9655], ["O", 0.7133, 0.0754, 0.8876], ["Ti", 0.2631, 0.2618, 0.8779], ["O", 0.4862, 0.4856, 0.6359], ["O", 0.696, 0.6332, 0.8533], ["O", 0.0072, 0.8994, 0.8132], ["O", 0.8566, 0.856, 0.6793], ["O", 0.2301, 0.7215, 0.7917], ["O", 0.0967, 0.5428, 0.8564], ["O", 0.822, 0.927, 0.8514], ["Ta", 0.5045, 0.3351, 0.6624], ["Ti", 0.98, 0.1803, 0.7536], ["O", 0.1564, 0.32, 0.6333], ["Ti", 0.4499, 0.2103, 0.8218], ["Ti", 0.9767, 0.8094, 0.6616], ["O", 0.164, 0.8494, 0.6357], ["O", 0.0182, 0.5391, 0.9654]]}, "structure_after_r2scan": {"lattice_angstrom": [[9.228, 5.328, 0.0], [-9.228, 5.328, 0.0], [0.0, 0.0, 45.772]], "sites_fractional": [["Si", 0.9957, 0.4922, 0.5993], ["Si", 0.1661, 0.8328, 0.5994], ["Si", 0.0012, 0.9979, 0.5976], ["Si", 0.1645, 0.3291, 0.5975], ["Si", 0.332, 0.6607, 0.5993], ["Si", 0.3319, 0.1642, 0.5978], ["Si", 0.4976, 0.4962, 0.5994], ["Si", 0.6684, 0.8326, 0.5987], ["Si", 0.496, 0.9954, 0.599], ["Si", 0.6624, 0.3308, 0.5986], ["Si", 0.8353, 0.6656, 0.5988], ["Si", 0.8335, 0.1625, 0.599], ["C", 0.1643, 0.6634, 0.5868], ["C", 0.3317, 0.9977, 0.5848], ["C", 0.1664, 0.1645, 0.5843], ["C", 0.3324, 0.4961, 0.5849], ["C", 0.4987, 0.8298, 0.5857], ["C", 0.4978, 0.3313, 0.5846], ["C", 0.6656, 0.6632, 0.5861], ["C", 0.8343, 0.9984, 0.5846], ["C", 0.6657, 0.1638, 0.5863], ["C", 0.8316, 0.4967, 0.5856], ["C", 0.0005, 0.8315, 0.5846], ["C", 0.9984, 0.3295, 0.5846], ["Si", 0.166, 0.6661, 0.5445], ["Si", 0.3328, 0.9994, 0.5437], ["Si", 0.1667, 0.1663, 0.5433], ["Si", 0.3334, 0.4993, 0.5437], ["Si", 0.4996, 0.8326, 0.5441], ["Si", 0.4994, 0.3332, 0.5436], ["Si", 0.6662, 0.6657, 0.5442], ["Si", 0.8336, 0.9999, 0.5436], ["Si", 0.6665, 0.1661, 0.5442], ["Si", 0.833, 0.4994, 0.544], ["Si", 0.0003, 0.8331, 0.5436], ["Si", 0.9996, 0.3325, 0.5436], ["C", 0.1667, 0.5, 0.5301], ["C", 0.3333, 0.8333, 0.5301], ["C", 0.1667, 1.0, 0.5301], ["C", 0.3333, 0.3333, 0.5301], ["C", 0.5, 0.6667, 0.5301], ["C", 0.5, 0.1667, 0.5301], ["C", 0.6667, 0.5, 0.5301], ["C", 0.8333, 0.8333, 0.5301], ["C", 0.6667, 1.0, 0.5301], ["C", 0.8333, 0.3333, 0.5301], ["C", 0.0, 0.6667, 0.5301], ["C", 0.0, 0.1667, 0.5301], ["Si", 0.1667, 0.5, 0.4887], ["Si", 0.3333, 0.8333, 0.4887], ["Si", 0.1667, 1.0, 0.4887], ["Si", 0.3333, 0.3333, 0.4887], ["Si", 0.5, 0.6667, 0.4887], ["Si", 0.5, 0.1667, 0.4887], ["Si", 0.6667, 0.5, 0.4887], ["Si", 0.8333, 0.8333, 0.4887], ["Si", 0.6667, 1.0, 0.4887], ["Si", 0.8333, 0.3333, 0.4887], ["Si", 0.0, 0.6667, 0.4887], ["Si", 0.0, 0.1667, 0.4887], ["C", 0.1667, 0.6667, 0.4749], ["C", 0.3333, 0.0, 0.4749], ["C", 0.1667, 0.1667, 0.4749], ["C", 0.3333, 0.5, 0.4749], ["C", 0.5, 0.8333, 0.4749], ["C", 0.5, 0.3333, 0.4749], ["C", 0.6667, 0.6667, 0.4749], ["C", 0.8333, 0.0, 0.4749], ["C", 0.6667, 0.1667, 0.4749], ["C", 0.8333, 0.5, 0.4749], ["C", 0.0, 0.8333, 0.4749], ["C", 0.0, 0.3333, 0.4749], ["Si", 0.1667, 0.6667, 0.4337], ["Si", 0.3333, 0.0, 0.4337], ["Si", 0.1667, 0.1667, 0.4337], ["Si", 0.3333, 0.5, 0.4337], ["Si", 0.5, 0.8333, 0.4337], ["Si", 0.5, 0.3333, 0.4337], ["Si", 0.6667, 0.6667, 0.4337], ["Si", 0.8333, 0.0, 0.4337], ["Si", 0.6667, 0.1667, 0.4337], ["Si", 0.8333, 0.5, 0.4337], ["Si", 0.0, 0.8333, 0.4337], ["Si", 0.0, 0.3333, 0.4337], ["C", 1.0, 0.5, 0.4201], ["C", 0.1667, 0.8333, 0.4201], ["C", 0.0, 0.0, 0.4201], ["C", 0.1667, 0.3333, 0.4201], ["C", 0.3333, 0.6667, 0.4201], ["C", 0.3333, 0.1667, 0.4201], ["C", 0.5, 0.5, 0.4201], ["C", 0.6667, 0.8333, 0.4201], ["C", 0.5, 1.0, 0.4201], ["C", 0.6667, 0.3333, 0.4201], ["C", 0.8333, 0.6667, 0.4201], ["C", 0.8333, 0.1667, 0.4201], ["Si", 1.0, 0.5, 0.3787], ["Si", 0.1667, 0.8333, 0.3787], ["Si", 0.0, 0.0, 0.3787], ["Si", 0.1667, 0.3333, 0.3787], ["Si", 0.3333, 0.6667, 0.3787], ["Si", 0.3333, 0.1667, 0.3787], ["Si", 0.5, 0.5, 0.3787], ["Si", 0.6667, 0.8333, 0.3787], ["Si", 0.5, 1.0, 0.3787], ["Si", 0.6667, 0.3333, 0.3787], ["Si", 0.8333, 0.6667, 0.3787], ["Si", 0.8333, 0.1667, 0.3787], ["C", 0.1667, 0.6667, 0.3649], ["C", 0.3333, 0.0, 0.3649], ["C", 0.1667, 0.1667, 0.3649], ["C", 0.3333, 0.5, 0.3649], ["C", 0.5, 0.8333, 0.3649], ["C", 0.5, 0.3333, 0.3649], ["C", 0.6667, 0.6667, 0.3649], ["C", 0.8333, 0.0, 0.3649], ["C", 0.6667, 0.1667, 0.3649], ["C", 0.8333, 0.5, 0.3649], ["C", 0.0, 0.8333, 0.3649], ["C", 0.0, 0.3333, 0.3649], ["H", 0.1667, 0.6667, 0.3415], ["H", 0.3333, 0.0, 0.3415], ["H", 0.1667, 0.1667, 0.3415], ["H", 0.3333, 0.5, 0.3415], ["H", 0.5, 0.8333, 0.3415], ["H", 0.5, 0.3333, 0.3415], ["H", 0.6667, 0.6667, 0.3415], ["H", 0.8333, 0.0, 0.3415], ["H", 0.6667, 0.1667, 0.3415], ["H", 0.8333, 0.5, 0.3415], ["H", 0.0, 0.8333, 0.3415], ["H", 0.0, 0.3333, 0.3415], ["Si", 0.0034, 0.5071, 0.0004], ["Si", 0.1704, 0.8371, 0.0006], ["Si", 0.0005, 0.0001, 0.9998], ["Si", 0.167, 0.3344, 1.0], ["Si", 0.3316, 0.6663, 0.9997], ["Si", 0.3338, 0.1657, 0.9993], ["Si", 0.4967, 0.5026, 0.9992], ["Si", 0.6675, 0.8353, 0.9998], ["Si", 0.5023, 0.0074, 0.9991], ["Si", 0.6684, 0.3376, 0.0012], ["Si", 0.8355, 0.6703, 0.0008], ["Si", 0.8322, 0.1689, 0.0002], ["C", 0.1696, 0.6708, 0.0145], ["C", 0.3356, 0.0024, 0.014], ["C", 0.167, 0.1672, 0.0128], ["C", 0.3321, 0.5015, 0.0142], ["C", 0.5005, 0.8363, 0.0117], ["C", 0.4993, 0.3359, 0.0127], ["C", 0.666, 0.668, 0.0133], ["C", 0.8339, 0.002, 0.0133], ["C", 0.6673, 0.1697, 0.0145], ["C", 0.8349, 0.5038, 0.0139], ["C", 0.0027, 0.8357, 0.014], ["C", 0.0003, 0.336, 0.0129], ["Si", 0.1674, 0.6674, 0.0552], ["Si", 0.3339, 0.0004, 0.055], ["Si", 0.1667, 0.1664, 0.0546], ["Si", 0.3329, 0.5002, 0.055], ["Si", 0.4999, 0.8339, 0.0543], ["Si", 0.4994, 0.3336, 0.0545], ["Si", 0.6661, 0.6666, 0.0547], ["Si", 0.8334, 0.0002, 0.0548], ["Si", 0.6664, 0.1668, 0.0552], ["Si", 0.8337, 0.5008, 0.0551], ["Si", 0.0008, 0.8338, 0.0551], ["Si", 0.0001, 0.3338, 0.0546], ["C", 0.1667, 0.5, 0.0686], ["C", 0.3333, 0.8333, 0.0686], ["C", 0.1667, 1.0, 0.0686], ["C", 0.3333, 0.3333, 0.0686], ["C", 0.5, 0.6667, 0.0686], ["C", 0.5, 0.1667, 0.0686], ["C", 0.6667, 0.5, 0.0686], ["C", 0.8333, 0.8333, 0.0686], ["C", 0.6667, 1.0, 0.0686], ["C", 0.8333, 0.3333, 0.0686], ["C", 0.0, 0.6667, 0.0686], ["C", 0.0, 0.1667, 0.0686], ["Si", 0.1667, 0.5, 0.11], ["Si", 0.3333, 0.8333, 0.11], ["Si", 0.1667, 1.0, 0.11], ["Si", 0.3333, 0.3333, 0.11], ["Si", 0.5, 0.6667, 0.11], ["Si", 0.5, 0.1667, 0.11], ["Si", 0.6667, 0.5, 0.11], ["Si", 0.8333, 0.8333, 0.11], ["Si", 0.6667, 1.0, 0.11], ["Si", 0.8333, 0.3333, 0.11], ["Si", 0.0, 0.6667, 0.11], ["Si", 0.0, 0.1667, 0.11], ["C", 0.1667, 0.6667, 0.1238], ["C", 0.3333, 0.0, 0.1238], ["C", 0.1667, 0.1667, 0.1238], ["C", 0.3333, 0.5, 0.1238], ["C", 0.5, 0.8333, 0.1238], ["C", 0.5, 0.3333, 0.1238], ["C", 0.6667, 0.6667, 0.1238], ["C", 0.8333, 0.0, 0.1238], ["C", 0.6667, 0.1667, 0.1238], ["C", 0.8333, 0.5, 0.1238], ["C", 0.0, 0.8333, 0.1238], ["C", 0.0, 0.3333, 0.1238], ["Si", 0.1667, 0.6667, 0.165], ["Si", 0.3333, 0.0, 0.165], ["Si", 0.1667, 0.1667, 0.165], ["Si", 0.3333, 0.5, 0.165], ["Si", 0.5, 0.8333, 0.165], ["Si", 0.5, 0.3333, 0.165], ["Si", 0.6667, 0.6667, 0.165], ["Si", 0.8333, 0.0, 0.165], ["Si", 0.6667, 0.1667, 0.165], ["Si", 0.8333, 0.5, 0.165], ["Si", 0.0, 0.8333, 0.165], ["Si", 0.0, 0.3333, 0.165], ["C", 1.0, 0.5, 0.1787], ["C", 0.1667, 0.8333, 0.1787], ["C", 0.0, 0.0, 0.1787], ["C", 0.1667, 0.3333, 0.1787], ["C", 0.3333, 0.6667, 0.1787], ["C", 0.3333, 0.1667, 0.1787], ["C", 0.5, 0.5, 0.1787], ["C", 0.6667, 0.8333, 0.1787], ["C", 0.5, 1.0, 0.1787], ["C", 0.6667, 0.3333, 0.1787], ["C", 0.8333, 0.6667, 0.1787], ["C", 0.8333, 0.1667, 0.1787], ["Si", 1.0, 0.5, 0.22], ["Si", 0.1667, 0.8333, 0.22], ["Si", 0.0, 0.0, 0.22], ["Si", 0.1667, 0.3333, 0.22], ["Si", 0.3333, 0.6667, 0.22], ["Si", 0.3333, 0.1667, 0.22], ["Si", 0.5, 0.5, 0.22], ["Si", 0.6667, 0.8333, 0.22], ["Si", 0.5, 1.0, 0.22], ["Si", 0.6667, 0.3333, 0.22], ["Si", 0.8333, 0.6667, 0.22], ["Si", 0.8333, 0.1667, 0.22], ["C", 0.1667, 0.6667, 0.2338], ["C", 0.3333, 0.0, 0.2338], ["C", 0.1667, 0.1667, 0.2338], ["C", 0.3333, 0.5, 0.2338], ["C", 0.5, 0.8333, 0.2338], ["C", 0.5, 0.3333, 0.2338], ["C", 0.6667, 0.6667, 0.2338], ["C", 0.8333, 0.0, 0.2338], ["C", 0.6667, 0.1667, 0.2338], ["C", 0.8333, 0.5, 0.2338], ["C", 0.0, 0.8333, 0.2338], ["C", 0.0, 0.3333, 0.2338], ["H", 0.1667, 0.6667, 0.2572], ["H", 0.3333, 0.0, 0.2572], ["H", 0.1667, 0.1667, 0.2572], ["H", 0.3333, 0.5, 0.2572], ["H", 0.5, 0.8333, 0.2572], ["H", 0.5, 0.3333, 0.2572], ["H", 0.6667, 0.6667, 0.2572], ["H", 0.8333, 0.0, 0.2572], ["H", 0.6667, 0.1667, 0.2572], ["H", 0.8333, 0.5, 0.2572], ["H", 0.0, 0.8333, 0.2572], ["H", 0.0, 0.3333, 0.2572], ["O", 0.3432, 0.3814, 0.9098], ["O", 0.7193, 0.6852, 0.7887], ["O", 0.0421, 0.1359, 0.789], ["Ti", 0.5052, 0.8192, 0.7111], ["Ta", 0.7557, 0.5783, 0.8162], ["Ti", 0.6966, 0.2116, 0.9438], ["O", 0.5751, 0.9205, 0.7865], ["O", 0.8304, 0.6499, 0.7365], ["Ti", 0.9139, 0.3301, 0.8231], ["O", 0.9793, 0.4602, 0.6347], ["O", 0.5687, 0.1259, 0.8466], ["O", 0.7574, 0.6917, 0.9107], ["Ta", 0.6397, 0.1023, 0.768], ["Ta", 0.0046, 0.4395, 0.8912], ["O", 0.285, 0.9097, 0.8318], ["O", 0.3171, 0.6524, 0.9634], ["O", 0.3605, 0.8527, 0.6879], ["Ti", 0.6751, 0.6586, 0.7493], ["O", 0.659, 0.2805, 0.745], ["O", 0.3332, 0.1493, 0.9638], ["O", 0.0274, 0.2718, 0.8938], ["O", 0.0482, 0.5481, 0.7446], ["O", 0.6659, 0.9501, 0.6864], ["O", 0.6792, 0.8342, 0.963], ["Ti", 0.3429, 0.9598, 0.6625], ["O", 0.1509, 0.4574, 0.6808], ["O", 0.9106, 0.9555, 0.906], ["Ta", 0.1649, 0.672, 0.9379], ["Ta", 0.9723, 0.328, 0.664], ["Ta", 0.3402, 0.3484, 0.7679], ["O", 0.641, 0.3322, 0.6341], ["O", 0.015, 0.0027, 0.6338], ["O", 0.1708, 0.0087, 0.6813], ["O", 0.4675, 0.1459, 0.6813], ["O", 0.1746, 0.3365, 0.9641], ["O", 0.8158, 0.1667, 0.9644], ["Ti", 0.8498, 0.7825, 0.8767], ["Ti", 0.1588, 0.1631, 0.6598], ["Ti", 0.3342, 0.5215, 0.6633], ["O", 0.1173, 0.1202, 0.8576], ["O", 0.2661, 0.0977, 0.9055], ["O", 0.9864, 0.981, 0.964], ["Ti", 0.6685, 0.1907, 0.879], ["O", 0.8259, 0.1377, 0.7515], ["Ta", 0.3492, 0.0355, 0.9322], ["O", 0.7743, 0.2449, 0.7973], ["O", 0.0179, 0.7886, 0.8683], ["O", 0.342, 0.5088, 0.7909], ["O", 0.8403, 0.6881, 0.965], ["O", 0.296, 0.1863, 0.7417], ["O", 0.0843, 0.4315, 0.8033], ["O", 0.6346, 0.786, 0.7337], ["O", 0.0064, 0.0294, 0.731], ["O", 0.6317, 0.401, 0.693], ["O", 0.9426, 0.605, 0.8163], ["O", 0.4713, 0.0811, 0.7917], ["O", 0.3475, 0.25, 0.8008], ["Ti", 0.092, 0.7931, 0.8321], ["O", 0.6863, 0.8468, 0.6338], ["O", 0.9242, 0.1758, 0.8382], ["O", 0.2942, 0.4137, 0.8512], ["O", 0.3229, 0.322, 0.6774], ["O", 0.4117, 0.7305, 0.836], ["O", 0.5398, 0.1449, 0.9132], ["O", 0.1391, 0.8563, 0.7392], ["Ti", 0.2133, 0.5684, 0.7612], ["O", 0.6296, 0.3827, 0.8123], ["Ti", 0.3163, 0.4654, 0.9406], ["Ti", 0.0058, 0.6749, 0.727], ["O", 0.0113, 0.6922, 0.6873], ["O", 0.295, 0.8472, 0.9171], ["O", 0.3278, 0.167, 0.6343], ["O", 0.9987, 0.1589, 0.6771], ["Ti", 0.1657, 0.0222, 0.7237], ["Ti", 0.4069, 0.8616, 0.8095], ["O", 0.5156, 0.4735, 0.7505], ["O", 0.3491, 0.6888, 0.7378], ["O", 0.8251, 0.2932, 0.6904], ["O", 0.8449, 0.159, 0.6353], ["Ti", 0.6413, 0.2284, 0.7089], ["O", 0.0137, 0.6061, 0.9098], ["O", 0.857, 0.6768, 0.6341], ["O", 0.4764, 0.9873, 0.6344], ["O", 0.1853, 0.841, 0.9644], ["O", 0.1747, 0.3609, 0.7492], ["O", 0.4298, 0.2565, 0.8586], ["O", 0.5117, 0.0335, 0.9631], ["O", 0.5584, 0.0274, 0.7287], ["Ti", 0.0044, 0.0483, 0.8256], ["O", 0.4552, 0.6512, 0.6873], ["O", 0.8144, 0.3204, 0.9134], ["O", 0.4773, 0.508, 0.9638], ["O", 0.3291, 0.6394, 0.6345], ["O", 0.8378, 0.3568, 0.8606], ["Ta", 0.8276, 0.8295, 0.9421], ["O", 0.1941, 0.5275, 0.9168], ["Ti", 0.907, 0.0893, 0.8793], ["Ti", 0.8015, 0.9675, 0.663], ["Ta", 0.2649, 0.5358, 0.8287], ["O", 0.6777, 0.3395, 0.9653], ["O", 0.729, 0.0636, 0.8869], ["Ti", 0.2885, 0.2564, 0.8779], ["O", 0.4851, 0.481, 0.6361], ["O", 0.7217, 0.6297, 0.8521], ["O", 0.0261, 0.8938, 0.8129], ["O", 0.865, 0.8518, 0.6794], ["O", 0.2548, 0.7115, 0.7917], ["O", 0.1112, 0.5273, 0.856], ["O", 0.8461, 0.9229, 0.8514], ["Ta", 0.5072, 0.3303, 0.6623], ["Ti", 0.0043, 0.1716, 0.753], ["O", 0.1577, 0.3182, 0.6338], ["Ti", 0.4741, 0.204, 0.8218], ["Ti", 0.9834, 0.8028, 0.6611], ["O", 0.1677, 0.8469, 0.6358], ["O", 0.0196, 0.5351, 0.9654]]}, "definitions": "The barrier for holes is the channel's valence edge less the insulator's, and that for electrons is the insulator's conduction edge less the channel's. By our own rule, the glass's valence edge passes over one filled level for every 20 anions, which in oxides usually puts it 0.2 to 0.7 eV under the highest, and with nitrogen can put it further. Its conduction edge passes over up to as many empty levels that are spread over fewer than ten atoms.", "run_times": ["r²SCAN and HSE06 on the channel's crystal (8 atoms): 8 s on 16 vCPUs (Intel Xeon).", "melt, quench and vibrations of the glass with PET-MAD, 6 runs (104 atoms): 1,724 to 2,009 s each on 4 vCPUs (AMD EPYC).", "r²SCAN relaxation of the glass in the DFT code, 6 runs (104 atoms): 278 to 1,046 s each on 16 vCPUs (AMD EPYC, Intel Xeon).", "levels of the glass in the DFT code, once with HSE06 and twice with dielectric-dependent PBE0, 6 runs (104 atoms): 408 to 972 s each on 16 vCPUs (AMD EPYC, Intel Xeon).", "melt and quench of the insulator on the channel with PET-MAD, 10 runs (284 atoms): 1,342 to 14,908 s each on 16 vCPUs (AMD EPYC).", "r²SCAN relaxation of the stack in the DFT code, 10 runs (380 atoms): 251 to 681 s each on 16 vCPUs (AMD EPYC, Intel Xeon)."]}